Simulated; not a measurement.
{"what": "The passage of one Cs atom through monolayer 1H-WSe₂ with two neighbouring Se vacancies in the upper face.", "series": ["Metals through monolayer 1H-WSe₂ with two neighbouring Se vacancies in the upper face (the metal changes)", "Cs through openings in monolayer 1H-WSe₂ (the opening changes)"], "method": "Plane-wave PAW DFT in our DFT code, with a smooth cutoff about 450 eV, Gaussian smearing of 0.01 eV, a dipole correction and a search for lower electronic states at each minimum and top. Structures, and every value that names no other method, are from r²SCAN+rVV10 on Γ alone, at its own lattice constant. The values of HSE06+rVV10, rev-vdW-DF2, RPBE are single points at those structures, and not their own minima or saddles. HSE06's rVV10 has our DFT code's own fitted damping. RPBE has no dispersion. Each value under energies includes the change that r²SCAN+rVV10 gave on a Γ-centred 3×3 k-mesh. The periodic cell is neutral, with one guest, and the sheet free-standing, with no substrate, metal film or field. Energies are static, with no zero-point or thermal terms, and with collinear spin and no spin–orbit coupling.", "search": "The learned potential PET-MAD-S 1.6 proposed the structures: it dropped the atom on up to ten spots of each face (or of one, where they're alike) and put it at 16 random places in the sheet, all within 2.3 Å of the defect's middle, and relaxed 7 ways through, of which 1 had its minima relaxed in DFT. The minima and tops given here were then relaxed in r²SCAN+rVV10, with every atom free and the cell fixed, the tops by a climbing elastic band. The atom was also dropped into the widest channel in r²SCAN+rVV10 itself. The path is the lowest over all those hops, which may be joined through copies by symmetry. Hops that looked far lower than the highest weren't climbed. No path was tried on which the atom stays behind in place of one of the sheet's, so a lower route may exist.", "lab_check": "The barriers are unchecked, as we found no measured one for a metal's passage through a known opening. Against related measurements, mostly on supported sheets or bulk crystals, r²SCAN+rVV10 missed two of our marks. Taking a top under the free atom's energy plus 0.3 eV as passable, it gave 4 of 5 reported outcomes (3 of them inferred with DFT's help), but not the only one that was blocked, Au at bilayer silica. For K on graphene it gave a binding 46% (0.46 eV) stronger, and a height just over 7% lower, than those on graphite, against marks of 25% and 7%. It met our marks on 6 bond lengths in graphene's holes (1.2% off on average; 4 are EXAFS fits of N-doped carbon powders) and on adatoms' sites and magnetism (5 of 6 right, but not Co's site).", "known_errors": "The search can miss a lower path or minimum. A second one, with other random starts and twice the effort, moved 5 of 58 random cases' barriers by over 0.1 eV: one down by 0.4 eV (53%), and four up by 8 to 14%. Another learned potential led DFT to a barrier over 0.1 eV lower in 2 of 27 (by 4 to 5%), and to such a deeper minimum in 1 of 28 (by 7% of its binding). Cells about twice as large moved 10 barriers by 0.05 eV on average (1.5% of their mean, but 45% of the smallest), and their binding energies by up to 7%, though the cases that depend most on the k-mesh weren't among them. In 4 cases VASP, on the same structures, differed by up to 0.02 eV in the barrier (at most 8%) and up to 0.13 eV in the binding energy (29% of that one).", "definitions": "A minimum counts if the guest has pulled none of the sheet's atoms from its place and lies within 3.1 Å of the defect's axis, or else only where no other was found. A landing is the lowest such one that an atom dropped from that side relaxed into, which can lie within the sheet, or at which the proposed paths stopped at over 2.2 Å from the middle on that side, if the way from there has the same top. A barrier is the path's top over that landing, so it leaves out the energy to get away again afterwards. The binding energy is the free atom's and the empty sheet's, less that of the deepest minimum that counts, which needn't lie on the path. A height is over the sheet's middle plane, as that lies about the atom. The solid metal is bcc Cs.", "empty_sheet": {"cell": "W27Se52", "unstrained_lattice_constant_A": 3.299, "faces_are_alike": false, "widest_straight_channel_radius_to_the_nuclei_A": 1.67, "cell_moment_muB": {"r²SCAN+rVV10": 0.0, "HSE06+rVV10": 0.0, "rev-vdW-DF2": 0.0, "RPBE": 0.0}, "highest_filled_and_lowest_empty_level_from_the_upper_vacuum_eV": {"r²SCAN+rVV10": [-5.39, -4.25], "HSE06+rVV10": [-5.62, -4.1]}, "about": "This is the lowest form that was found from starts near the plain cut. One whose atoms have hopped to other sites could be lower.", "largest_move_as_the_opening_relaxed_A": 0.35}, "free_atom_moment_muB": {"r²SCAN+rVV10": 1.0, "HSE06+rVV10": 1.0, "rev-vdW-DF2": 1.0, "RPBE": 1.0}, "energies": {"barrier_from_above_eV": {"r²SCAN+rVV10": 10.09, "HSE06+rVV10": 9.59, "rev-vdW-DF2": 9.75, "RPBE": 10.19}, "barrier_from_below_eV": {"r²SCAN+rVV10": 9.61, "HSE06+rVV10": 9.09, "rev-vdW-DF2": 9.28, "RPBE": 9.83}, "binding_energy_eV": {"r²SCAN+rVV10": 2.75, "HSE06+rVV10": 2.77, "rev-vdW-DF2": 2.36, "RPBE": 1.83}, "top_over_the_free_atom_eV": {"r²SCAN+rVV10": 7.34, "HSE06+rVV10": 6.83, "rev-vdW-DF2": 7.39, "RPBE": 8.37}, "deepest_minimum_over_the_solid_metal_eV": {"r²SCAN+rVV10": -1.97}, "top_over_the_solid_metal_eV": {"r²SCAN+rVV10": 8.12}, "deepest_minimum_over_an_adatom_on_the_perfect_sheet_eV": {"r²SCAN+rVV10": -1.29, "HSE06+rVV10": -1.35, "rev-vdW-DF2": -1.24, "RPBE": -1.21}, "top_over_an_adatom_on_the_perfect_sheet_eV": {"r²SCAN+rVV10": 8.8, "HSE06+rVV10": 8.24, "rev-vdW-DF2": 8.51, "RPBE": 8.99}}, "agreement": {"barrier_from_above": "The 4 functionals span 0.60 eV (6% of r²SCAN+rVV10's value), and agree on the sign.", "binding_energy": "The 4 functionals span 0.94 eV (34% of r²SCAN+rVV10's value), and agree on the sign.", "top_over_the_free_atom": "The 4 functionals span 1.54 eV (21% of r²SCAN+rVV10's value), and agree on the sign."}, "rates": {"about": "log₁₀ of the passages a second of an atom at the upper landing, by Arrhenius's law with an assumed, and not calculated, attempt frequency of 10¹³ per second. It leaves out getting away on the far side, and the atom's leaving by easier ways.", "at_100_C": {"r²SCAN+rVV10": -123.3, "HSE06+rVV10": -116.5, "rev-vdW-DF2": -118.7, "RPBE": -124.6, "spread_in_decades": 8.1}, "at_400_C": {"r²SCAN+rVV10": -62.5, "HSE06+rVV10": -58.8, "rev-vdW-DF2": -60.0, "RPBE": -63.3, "spread_in_decades": 4.5}}, "landing_from_above": {"height_A": 3.83, "nearest_neighbours_A": {"Se": [3.67, 3.68, 3.69, 3.7, 3.72], "W": [4.13, 4.16, 4.32]}, "guest_hirshfeld_moment_muB": 0.01, "guest_bader_charge_e": 0.86, "largest_move_of_a_sheet_atom_A": 0.09, "cell_moment_muB": {"r²SCAN+rVV10": 1.0, "HSE06+rVV10": 1.0, "rev-vdW-DF2": 1.0, "RPBE": 1.0}, "highest_filled_and_lowest_empty_level_from_the_upper_vacuum_eV": {"r²SCAN+rVV10": [-3.89, -3.42], "HSE06+rVV10": [-4.12, -3.29]}}, "landing_from_below": {"height_A": -4.6, "nearest_neighbours_A": {"Se": [3.48, 3.5, 3.5]}, "guest_hirshfeld_moment_muB": 0.0, "guest_bader_charge_e": 0.89, "largest_move_of_a_sheet_atom_A": 0.11, "cell_moment_muB": {"r²SCAN+rVV10": 1.0, "HSE06+rVV10": 1.0, "rev-vdW-DF2": 1.0, "RPBE": 1.0}, "highest_filled_and_lowest_empty_level_from_the_upper_vacuum_eV": {"r²SCAN+rVV10": [-4.65, -4.19], "HSE06+rVV10": [-4.89, -4.05]}}, "top_of_the_path": {"height_A": -1.36, "nearest_neighbours_A": {"Se": [2.72, 2.97, 3.02, 3.33, 3.51], "W": [2.73, 3.01, 3.23, 3.71, 3.86]}, "guest_hirshfeld_moment_muB": 0.01, "guest_bader_charge_e": 0.57, "sheet_bonds_opened": ["Se–W from 2.49 to 5.43 Å"], "sheet_bonds_made": ["Se–W from 4.19 to 2.69 Å", "Se–W from 4.13 to 2.60 Å"], "largest_move_of_a_sheet_atom_A": 1.64, "cell_moment_muB": {"r²SCAN+rVV10": 1.0, "HSE06+rVV10": 1.0, "rev-vdW-DF2": 1.0, "RPBE": 1.0}, "highest_filled_and_lowest_empty_level_from_the_upper_vacuum_eV": {"r²SCAN+rVV10": [-4.93, -4.49], "HSE06+rVV10": [-5.23, -4.34]}, "energy_of_bending_the_sheet_alone_eV": 7.2}, "path": {"about": "From above to below, in r²SCAN+rVV10, without the finer mesh. Energies count from the landing from above, and the images' include the smearing's entropy.", "steps": [{"minimum_eV": 0.0, "height_A": 3.83, "nearest_neighbours_A": {"Se": [3.67, 3.68, 3.69, 3.7, 3.72], "W": [4.13, 4.16, 4.32]}}, {"hop": "climbed", "top_eV": 10.04, "images_height_A": [3.83, 3.15, 1.98, 0.28, -1.36, -2.89, -4.18, -4.52, -4.6], "images_eV": [0.0, 2.41, 5.46, 8.84, 10.04, 7.52, 4.18, 2.48, 0.48], "images_cell_moment_muB": [1.0, 1.0, 1.0, 1.0, 1.0, 1.0, 1.0, 1.0, 1.0]}, {"minimum_eV": 0.48, "height_A": -4.6, "nearest_neighbours_A": {"Se": [3.48, 3.5, 3.5]}}], "crosses_this_far_from_the_axis_A": 0.9}, "structures": {"about": "Cartesian positions in Å, from r²SCAN+rVV10, of the guest and of 24 of the sheet's atoms about its way.", "cell": [[14.846, 8.572, 0.0], [-14.846, 8.572, 0.0], [0.0, 0.0, 17.0]], "empty": ["W 2.30 -0.55 -0.15", "Se 3.95 -1.41 1.60", "Se 4.11 -1.41 -1.70", "Se -3.97 1.44 1.63", "Se -4.11 1.45 -1.69", "W -0.72 -0.41 -0.25", "Se 0.80 -1.45 -1.93", "W -2.35 2.32 -0.11", "Se -0.86 1.42 -1.93", "Se -2.41 4.18 1.62", "Se -2.49 4.28 -1.70", "W 0.68 2.27 -0.15", "Se 2.18 1.26 1.59", "Se 2.45 1.41 -1.73", "Se 0.75 4.13 1.60", "Se 0.83 4.26 -1.70", "W 4.04 2.34 0.04", "W -2.40 -3.26 -0.02", "Se -0.74 -4.16 1.63", "Se -0.80 -4.28 -1.69", "W 0.84 -3.19 -0.11", "W -4.03 -0.44 -0.02", "Se -2.20 -1.27 1.57", "Se -2.45 -1.41 -1.76"], "landing_from_above": ["Cs -0.87 1.50 3.62", "W 2.31 -0.60 -0.14", "Se 3.96 -1.44 1.61", "Se 4.12 -1.42 -1.71", "Se -3.98 1.46 1.61", "Se -4.14 1.44 -1.70", "W -0.63 -0.38 -0.26", "Se 0.81 -1.48 -1.95", "W -2.38 2.38 -0.14", "Se -0.88 1.44 -1.93", "Se -2.43 4.21 1.62", "Se -2.51 4.32 -1.72", "W 0.64 2.26 -0.14", "Se 2.17 1.22 1.59", "Se 2.44 1.40 -1.71", "Se 0.74 4.14 1.60", "Se 0.83 4.27 -1.69", "W 4.03 2.33 0.05", "W -2.39 -3.27 -0.02", "Se -0.72 -4.16 1.62", "Se -0.81 -4.30 -1.69", "W 0.87 -3.22 -0.13", "W -4.03 -0.44 -0.02", "Se -2.16 -1.26 1.55", "Se -2.42 -1.40 -1.73"], "landing_from_below": ["Cs -1.00 -0.57 -4.78", "W 2.30 -0.58 -0.15", "Se 3.95 -1.43 1.60", "Se 4.12 -1.42 -1.71", "Se -3.97 1.46 1.62", "Se -4.13 1.45 -1.70", "W -0.62 -0.36 -0.26", "Se 0.83 -1.49 -1.94", "W -2.38 2.38 -0.14", "Se -0.88 1.46 -1.94", "Se -2.42 4.20 1.62", "Se -2.51 4.32 -1.72", "W 0.65 2.29 -0.15", "Se 2.14 1.24 1.58", "Se 2.44 1.41 -1.72", "Se 0.74 4.14 1.60", "Se 0.83 4.28 -1.71", "W 4.03 2.33 0.04", "W -2.39 -3.28 -0.02", "Se -0.72 -4.17 1.62", "Se -0.81 -4.31 -1.70", "W 0.87 -3.25 -0.14", "W -4.04 -0.43 -0.02", "Se -2.15 -1.24 1.54", "Se -2.43 -1.40 -1.71"], "top_of_the_path": ["Cs -0.76 0.31 -1.72", "W 2.48 -0.79 -0.29", "Se 3.94 -1.48 1.62", "Se 4.30 -1.52 -1.77", "Se -3.72 1.51 1.38", "Se -4.07 1.47 -1.80", "W -0.67 -2.05 -0.36", "Se 1.22 -1.94 -2.12", "W -2.32 2.82 -0.43", "Se -0.90 2.81 -2.77", "Se -2.38 4.33 1.56", "Se -2.62 4.80 -1.82", "W 0.57 2.74 -0.53", "Se 1.85 1.23 1.22", "Se 2.40 1.37 -1.86", "Se 0.67 4.21 1.49", "Se 0.92 4.76 -1.83", "W 3.94 2.30 -0.01", "W -2.77 -3.52 0.03", "Se -0.66 -3.96 1.52", "Se -0.83 -4.29 -1.67", "W 1.29 -3.59 -0.22", "W -4.17 -0.50 -0.12", "Se -2.32 -1.34 1.41", "Se -2.82 -1.82 -1.84"]}, "run_times": ["relaxation with r²SCAN+rVV10 in our DFT code (3 atoms): 8 s on 8 vCPUs (AMD EPYC).", "starting structures, relaxed by the learned potential PET-MAD-S 1.6 (79 atoms): 58 s on 4 vCPUs (AMD EPYC).", "r²SCAN+rVV10 relaxations in our DFT code, with searches for lower electronic states, 26 runs (79 to 80 atoms): 139 to 393 s each on 16 vCPUs (AMD EPYC, Intel Xeon).", "a search for resting places and paths, by the learned potential PET-MAD-S 1.6 (80 atoms): 1,619 s on 8 vCPUs (AMD EPYC).", "r²SCAN+rVV10 climbing elastic band in our DFT code, with a search for lower electronic states at its top (80 atoms): 2,377 s on 16 vCPUs (AMD EPYC).", "single points in our DFT code, with searches for lower electronic states, by r²SCAN+rVV10, rev-vdW-DF2, RPBE, 5 runs (1 to 80 atoms): 65 to 2,322 s each on 16 vCPUs (AMD EPYC, AMD EPYC 9755).", "HSE06+rVV10 single point in our DFT code, started from r²SCAN+rVV10's, with searches for lower electronic states, 3 runs (80 atoms): 46 to 86 s each on one H100.", "single points in our DFT code, with searches for lower electronic states, by r²SCAN+rVV10 (79 atoms): 510 s on 16 vCPUs (AMD EPYC).", "HSE06+rVV10 single point in our DFT code, started from r²SCAN+rVV10's, with searches for lower electronic states, 2 runs (1 to 79 atoms): 26 to 45 s each on one H200.", "r²SCAN+rVV10 relaxation of the solid metal in our DFT code (1 atoms): 25 s on 8 vCPUs (Intel Xeon)."]}